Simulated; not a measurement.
{"film": "amorphous TiSi₂O₆", "guest": "In", "charge": "+1", "method": "Plane-wave PAW DFT in our DFT code, at Γ, in fixed periodic cells with one added atom of the guest. Many starts were proposed by a learned potential, and r²SCAN found every structure here, with a cutoff of 330 eV, coarse grids and a held total spin. Energies are single points at those structures, with a free spin and the program's search for lower electronic states, in r²SCAN, r²SCAN+rVV10 and PBEsol at 570 eV, and in HSE06 and DD-PBE0 at 510 eV. (The cutoffs are smooth, and the program's warnings quote their upper ends, 10% higher.) Another method may prefer another site, spin or path than r²SCAN's. DD-PBE0 is PBE0 with 1/ε∞ of exact exchange, here 0.37. A full shell with a wide gap was tested for a magnetic state only in r²SCAN. There is no spin–orbit coupling, and no thermal or zero-point term. A cell's highest filled and lowest empty Kohn–Sham levels are given where they lie at the guest, shifted for its images, which can put them outside the gap.", "cells": "The film is modelled by 5 periodic cells, with no surface, which were chosen from 8 for a low energy and a wide gap. They were quenched from the melt, with springs to keep hot anions from pairing: 3 by the learned potential NEP89, under 1 GPa, at a median of about 10 K/ps and 2 by the learned potential PET-MAD-S 1.6 at a median of about 300 K/ps. The learned potential PET-MAD-S 1.6 then annealed each briefly and kept whichever of 210 or more local disturbances lowered it, and r²SCAN+rVV10 relaxed it to zero stress. This record uses 2 of them.", "check_against_measurements": "This film and charge haven't been checked. In the method's main check, which it missed, singly charged ions' barriers in SiO₂ and As₂Se₃ were about a quarter too low. Six looser comparisons were from 56% too low to 31% too high, and four disputed or doubtful measurements were missed by factors of 2 to 9.", "known_errors": "Cells' barriers scatter by a median 21% of their mean. A missed chain leaves a barrier too high, and a missed site too low. Searched twice as hard from another seed, 11 barriers under 2.8 eV moved by a mean of 7% (37% at worst). Higher ones are usually too high: 11 moved by a mean of 12% (39% at worst), mostly downwards. The RPA, at r²SCAN's structures, differed from 113 full shells' barriers by a mean of 4%, and VASP's r²SCAN from 14 barriers by 1%. In cells four times as large, 9 barriers at charge +1 moved by a mean of 1.4%, and 3 other saddles weren't found again. Real films have rarer and deeper traps, and other defects, than a few small cells do.", "film_alone": {"atoms_in_a_cell": {"O": 72, "Si": 24, "Ti": 12}, "density_g_per_cm3": 2.47, "r²SCAN_permittivity_at_Γ_as_a_median_of_three_cells": {"static": 5.7, "optical": 2.7}, "gap_at_Γ_eV": {"r²SCAN": 3.78, "r²SCAN+rVV10": 3.78, "PBEsol": 3.38, "HSE06": 5.08, "DD-PBE0": 7.1}}, "definitions": "A cell's barrier is the highest top on the lowest chain of hops found that takes the guest from its lowest site to a site at least 10 Å away, and counts from the lowest site. The search, in r²SCAN, pulled the guest from the low sites in many directions, ran elastic bands between some of them, converged the saddles that mattered, and relaxed to both sides of each. The other methods were run only at the first site and r²SCAN's one or two highest tops, so they can miss their own highest. It's that atom's own barrier, with no field and no other defect. The charge is the whole cell's, and the barrier has no correction for its images. The film's strain energy is that of its atoms as they stand, with the guest taken away, over the untouched film. Its lasting change compares the last site with the first, each emptied and relaxed. Two of the film's atoms count as bonded up to 0.33 Å over their covalent radii's sum, unless both are Si, Ge, B or P and they share two or more N, O or C neighbours. A bond is listed as broken or made only if their distance also changes by over 0.5 Å, and a metal's contacts with metals, Si or Ge aren't listed.", "this_charge's_mean_energy_over_the_stablest_at_mid-gap_eV": {"r²SCAN": 0.0, "HSE06": 0.0}, "mean_barrier_eV": {"r²SCAN": 1.48, "r²SCAN+rVV10": 1.46, "PBEsol": 1.3, "HSE06": 1.6, "DD-PBE0": 1.64}, "methods_spread_percent_of_r²SCAN's": 23, "methods_agree_on_the_cells'_order": true, "rates": {"about": "log₁₀ of the rate a second of such a move, from each method's mean barrier, with an assumed prefactor of 10¹³ a second, no field, and the film and the charge unchanged. An error of 0.2 eV is 1.5 powers of ten at 400 °C.", "100 °C": {"r²SCAN": -7.0, "r²SCAN+rVV10": -6.7, "PBEsol": -4.6, "HSE06": -8.6, "DD-PBE0": -9.1, "r²SCAN's_slowest_and_fastest_cells": [-9.6, -4.5]}, "400 °C": {"r²SCAN": 1.9, "r²SCAN+rVV10": 2.1, "PBEsol": 3.3, "HSE06": 1.0, "DD-PBE0": 0.7, "r²SCAN's_slowest_and_fastest_cells": [0.5, 3.3]}}, "by_cell": {"cell 1": {"search": "153 pulls and 6 bands met 39 sites and 14 converged saddles, in 4,836 force calls, of which the last 3,642 gained little or nothing.", "barrier_eV": {"r²SCAN": 1.67, "r²SCAN+rVV10": 1.65, "PBEsol": 1.5, "HSE06": 1.83, "DD-PBE0": 1.87, "r²SCAN in VASP 6.6.1": 1.68}, "r²SCAN": {"lowest_site": {"film's_bonds_changed": {"made": {"Ti–O": 1}}, "neighbours_Å": "none (the nearest is O at 2.80)", "guest's_Bader_charge_e": 0.91, "cell's_moment_μB": 0, "highest_filled_level": {"over_the_film's_valence_edge_eV": -0.39, "share_on_the_guest": 0.56}, "film's_strain_energy_eV": 0.24, "atoms_within_3.6_Å_of_the_guest_xyz": "O -1.29 -2.48 0.20; O -0.27 -1.60 2.41; O -1.94 2.07 0.82; O 2.06 -2.03 0.71; O -0.67 0.93 2.80; O 0.80 -2.70 -1.48; O -1.68 0.09 -2.73; O 2.66 0.29 1.78; Si -0.92 -2.93 1.74; Si 2.25 -2.67 -0.78"}, "highest_top": {"distance_from_the_lowest_site_Å": 6.6, "film's_bonds_changed_since_then": {"broken": {"Si–O": 1, "Ti–O": 2}, "made": {"Ti–O": 2}}, "neighbours_Å": "O 2.48, O 2.51, O 2.58", "guest's_Bader_charge_e": 0.9, "cell's_moment_μB": 0, "highest_filled_level": {"over_the_film's_valence_edge_eV": 0.88, "share_on_the_guest": 0.52}, "film's_strain_energy_eV": 0.97, "atoms_within_3.6_Å_of_the_guest_xyz": "O -0.48 -2.09 -1.23; O 1.57 -1.91 0.45; O -1.49 2.05 -0.49; O -2.42 -0.28 -1.17; O 1.97 0.28 2.00; Si 2.64 -0.80 0.90; O 2.89 0.07 -0.47; Si -2.16 1.23 -1.72; Si -2.11 -1.89 -1.16; O 0.41 2.85 1.19; O -1.09 1.14 -2.95; O -0.68 -0.73 3.28; Si -0.92 3.32 0.36; Ti 0.87 -3.35 -0.54; Ti 1.91 2.26 2.00; O -2.56 -2.51 0.27"}, "hops": [{"top_eV": 1.24, "neighbours_at_the_top_Å": "O 2.29, O 2.53, O 2.59", "next_site_eV": 0.61, "neighbours_there_Å": "O 2.62, O 2.66", "guest_moves_Å": 4.9, "film's_largest_move_Å": 0.3, "lesser_sites_passed": 1}, {"top_eV": 1.67, "neighbours_at_the_top_Å": "O 2.48, O 2.51, O 2.58", "next_site_eV": 0.07, "neighbours_there_Å": "none (the nearest is O at 2.71)", "guest_moves_Å": 6.3, "film's_largest_move_Å": 1.4, "lesser_sites_passed": 3}], "film's_bonds_changed_at_the_end": {"broken": {"Si–O": 1, "Ti–O": 2}, "made": {"Ti–O": 1}}, "lasting_change_in_the_film_eV": -0.02}}, "cell 2": {"search": "222 pulls and 5 bands met 25 sites and 8 converged saddles, in 4,583 force calls, until nothing was left to try.", "barrier_eV": {"r²SCAN": 1.29, "r²SCAN+rVV10": 1.28, "PBEsol": 1.1, "HSE06": 1.37, "DD-PBE0": 1.4}, "r²SCAN": {"lowest_site": {"film's_bonds_changed": "none", "neighbours_Å": "O 2.53, O 2.62", "guest's_Bader_charge_e": 0.89, "cell's_moment_μB": 0, "highest_filled_level": {"over_the_film's_valence_edge_eV": 0.2, "share_on_the_guest": 0.62}, "film's_strain_energy_eV": 0.36, "atoms_within_3.6_Å_of_the_guest_xyz": "O 0.37 1.03 2.28; O 0.63 2.51 -0.40; O 2.72 -0.15 -0.70; O -1.03 -1.22 2.49; Si -0.43 0.04 3.30; O -1.52 2.94 1.41"}, "highest_top": {"distance_from_the_lowest_site_Å": 4.5, "film's_bonds_changed_since_then": {"made": {"Ti–O": 1}}, "neighbours_Å": "O 2.26, O 2.57", "guest's_Bader_charge_e": 0.92, "cell's_moment_μB": 0, "highest_filled_level": {"over_the_film's_valence_edge_eV": 0.72, "share_on_the_guest": 0.53}, "film's_strain_energy_eV": 0.78, "atoms_within_3.6_Å_of_the_guest_xyz": "O -1.54 -0.69 1.50; O 1.83 1.65 -0.73; O -0.61 -1.91 -1.92; O 1.30 -0.33 -2.62; Si 2.43 0.51 -1.78; O -0.52 1.40 2.93; O 3.21 -0.65 -0.99; Si 0.43 -1.58 -3.16; Ti -1.54 -0.09 3.21; Ti -3.15 -1.37 0.96"}, "hops": [{"top_eV": 0.45, "neighbours_at_the_top_Å": "O 2.51", "next_site_eV": 0.3, "neighbours_there_Å": "O 2.66, O 2.67", "guest_moves_Å": 4.8, "film's_largest_move_Å": 0.3}, {"top_eV": 1.29, "neighbours_at_the_top_Å": "O 2.26, O 2.57", "next_site_eV": 0.35, "neighbours_there_Å": "O 2.60", "guest_moves_Å": 4.3, "film's_largest_move_Å": 0.5}, {"top_eV": 0.49, "neighbours_at_the_top_Å": "O 2.38, O 2.62", "next_site_eV": 0.17, "neighbours_there_Å": "O 2.58", "guest_moves_Å": 4.9, "film's_largest_move_Å": 0.5, "lesser_sites_passed": 1}], "film's_bonds_changed_at_the_end": "none", "lasting_change_in_the_film_eV": 0.0}}}, "run_times": ["further relaxations at one charge, in r²SCAN at the searches' cutoff, in our DFT code, 2 runs (109 atoms): 73 to 75 s each on one H100.", "a stretch of the search for hops, in r²SCAN at the searches' cutoff, in our DFT code, 2 runs (109 atoms): 518 to 527 s each on one H100.", "single points in r²SCAN, with the search for lower states, in our DFT code, 5 runs (108 to 109 atoms): 139 to 662 s each on 8 vCPUs (AMD EPYC 9755).", "single points in r²SCAN, then r²SCAN+rVV10, then PBEsol, with the search for lower states, in our DFT code, 4 runs (109 atoms): 135 to 214 s each on 8 vCPUs (AMD EPYC 9755).", "single points in HSE06, then DD-PBE0, with the search for lower states, in our DFT code, 4 runs (109 atoms): 17 to 29 s each on one H100.", "relaxations of the film with the guest taken out, in r²SCAN at the searches' cutoff, in our DFT code, 2 runs (108 atoms): 130 to 222 s each on 4 vCPUs (AMD EPYC 9755)."]}